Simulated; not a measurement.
{"formula": "BaCo2(PO4)2", "space_group": "R-3", "property": "relaxed structure and formation energy", "method": {"name": "r²SCAN+U (U = 2.3 eV on Co)", "program": "dft", "known_error": "On oxides and halides with a U in our tests, it missed measured formation enthalpies by 0.03 eV per atom and volumes by 1% on average. Its competing phases and elements may have used any of our builds. Put on one zero, their energies agreed within 0.13 meV per atom in nine of ten, but about one magnetic run in fifty ended in another state."}, "notes": ["A learned potential took the relaxation's first steps, and DFT finished it. No distortion of lower symmetry was looked for, except any that an order of spins or orbitals brings, so the crystal may be unstable against one.", "The hull is built from a list of measured and predicted phases of these elements, in the same method. Most of those were relaxed by a learned potential and then loosely by DFT, which in a few left the potential's cell as it was.", "The energies of the metals with a U, and of O₂, F₂ and Cl₂, each have a shift that is fitted to measured formation enthalpies.", "A label such as O1 counts that element's sites, in the structure's order.", "The formation energy is relative to bcc Ba, Co's fitted energy, black P (measured enthalpies usually start from red P or else from white P, which lies higher) and O₂'s fitted energy.", "In our tests on oxides, the gap in r²SCAN with a U missed measured ones by 0.5 eV on average, and was about as often too wide as too narrow.", "r²SCAN+U can choose the wrong magnetic order, or give one to a crystal that really has none."], "caution": "Some of these results are doubtful; see the notes after them.", "structure": {"cell": {"a": 4.86, "c": 23.264}, "sites": [["Ba", "3a", 0, 0, 0], ["Co", "6c", 0, 0, 0.1703], ["P", "6c", 0, 0, 0.4256], ["O", "6c", 0, 0, 0.3605], ["O", "18f", 0.0116, 0.309, 0.5526]], "relaxed_in": "r²SCAN+U (U = 2.3 eV on Co)", "before_relaxation": {"source": "a measured one from the Crystallography Open Database", "space_group": "R-3", "cell": {"a": 4.855, "c": 23.216}, "sites": [["Ba", "3a", 0, 0, 0], ["Co", "6c", 0, 0, 0.1702], ["P", "6c", 0, 0, 0.4254], ["O", "6c", 0, 0, 0.3603], ["O", "18f", 0.0122, 0.3088, 0.5529]]}}, "values": {"formation_energy_eV_per_atom": -2.464, "energy_above_hull_meV_per_atom": 0, "band_gap_eV": 2.86, "gap_is_direct": false, "least_direct_gap_eV": 3.15, "density_g_per_cm3": 4.66, "volume_Å3_per_atom": 12.2, "magnetic_order": "ferromagnetic", "kind_of_order_is_decided_in_this_method": false, "net_moment_μB_per_formula_unit": 6.0, "dimensions_of_bonding": 3, "is_polar": false, "nearest_neighbours_Å": {"P–O": 1.51, "Co–O": 2.08, "Ba–O": 2.88}, "neighbours": {"Ba": "12 O (6 at 2.88 and 6 at 3.13 Å)", "Co": "6 O (3 at 2.08 and 3 at 2.11 Å) and 3 Co at 2.81 Å [CoO₆ octahedron, angles 86 to 96°]", "P": "4 O (1 at 1.51 and 3 at 1.56 Å)", "O1": "1 P at 1.51 Å and 3 Ba at 2.88 Å", "O2": "1 P at 1.56 Å, 2 Co at 2.08 and 2.11 Å and 1 Ba at 3.13 Å"}, "shortest_distances_of_other_pairs_Å": {"Ba–Co": 3.96}, "lowest_mixture_of_other_formulas": [{"formula": "Co3(PO4)2", "space_group": "P2_1/c", "share_of_atoms": 0.5, "formation_energy_eV_per_atom": -2.041, "structure_is_from": "the Materials Project"}, {"formula": "Ba2Co(PO4)2", "space_group": "P2_1/c", "share_of_atoms": 0.5, "formation_energy_eV_per_atom": -2.842, "structure_is_from": "the Materials Project"}], "energy_above_that_mixture_meV_per_atom": -23}, "measured": ["Measured at 298 K: a = 4.855 Å and c = 23.216 Å (Bircsak and Harrison, Acta Crystallographica C, 1998; COD 2007824). The relaxed volume is 0.4% larger. In the measured cell, the relaxed fractional coordinates put every atom within 0.01 Å of its measured place.", "Measured: volume 12.15 Å³/atom (298 K, diffraction)."], "notes_on_the_results": {"notes": ["Through its 12 O, Ba shares faces with 2 Co, edges with 6 Ba and 6 P, and corners with 6 Co. Through its 6 O, Co shares a face with 1 Ba, edges with 3 Co, and corners with 3 Ba and 6 P. Through its 4 O, P shares edges with 3 Ba, and corners with 6 Co.", "Another structure of this formula, a measured one (COD 4335567) in space group P2_1/c, lies 15 meV per atom above the crystal.", "The relaxed crystal is itself among the listed phases, one from the Materials Project, and the Materials Project or the COD lists a sample in its space group.", "The magnetic order is undecided, since the lowest states are too close to rank with confidence.", "Occupations of the d shells' natural orbitals, out of 1 for each spin, with U = 2.3 eV on Co: Co, majority 1.00 × 3, 0.99 × 2 and minority 0.99 × 2, 0.11 × 2, 0.05.", "The electrons with a U may settle in several states, and this is the lowest that a search found in this cell.", "The band gap is indirect, from a point near k = (0.33, 0.33, 0) to Γ. Both edges of the gap belong to the minority spin. The least direct gap within one spin lies at a point near k = (0.29, 0.29, 0). Here k is in the reciprocal axes of the conventional cell."]}, "run_times": {"relaxation_and_ground_state": ["r²SCAN+U single point, 2 runs (13 atoms, 64 k-points, spin-polarised): 21 to 22 s each on 4 vCPUs (AMD EPYC).", "r²SCAN+U search for the lowest filling of the orbitals, 2 runs (13 atoms, 25 k-points, spin-polarised, light settings): 8 s to 3.5 min each on 4 vCPUs (AMD EPYC).", "r²SCAN+U single point, 10 runs (13 atoms): from 7 s (64 k-points, light settings) to 55 s (64 k-points, spin-polarised) on 4 vCPUs (AMD EPYC), summing to 3.0 min.", "r²SCAN+U single point, 9 runs (spin-polarised): from 7 s (26 atoms, 49 k-points, light settings) to 25 s (52 atoms, 32 k-points, light settings) on 16 vCPUs (AMD EPYC), summing to 1.8 min.", "r²SCAN+U relaxation (13 atoms, 64 k-points, spin-polarised, 6 steps): 9 s on 16 vCPUs (AMD EPYC).", "r²SCAN+U single point with band energies, 2 runs (13 atoms, 256 k-points, spin-polarised): 11 s (bands at 70 k-points) and 11 s (bands at 45 k-points) on 16 vCPUs (AMD EPYC).", "Together these used 66 vCPU-minutes."]}}